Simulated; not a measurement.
{"formula": "KFeCl3", "space_group": "Pnma", "property": "magnetic ordering temperature, exchange couplings and magnons", "method": {"name": "r²SCAN+U (U = 2.5 eV on Fe) fit to collinear orders' energies, with a classical Monte Carlo", "program": "The DFT code and UppASD 6.0.2", "known_error": "On oxides and fluorides with a U it was mostly too low, and came within a quarter of the measured ordering temperature for 7 of 9 in our first test but only 1 of 11 in a second, where it gave 0.1 to 2 times the measured one, and it was far too high for a ferromagnetic iodide."}, "notes": ["These values belong to the calculated collinear order, which may well not be the real one, and another order would have others.", "The couplings are from the energies of collinear orders, with the relaxed crystal held. 12 runs were made, in cells of up to 40 atoms. The k-meshes have 12 to 20 points.", "The Curie–Weiss temperature is much rougher than an ordering temperature, and can have the wrong sign where couplings compete.", "A coupling's neighbours are the number of such pairs that an atom of its first site has, on average.", "The model lacks the coupling between spins two steps apart along a row of neighbours that repeats every 3.86 Å. Where other fits of ours had such a coupling, it made 23 of 149 otherwise stable orders unstable, so a spiral isn't ruled out for the crystal.", "With the same couplings, quantum spins S would have mean-field and Curie–Weiss temperatures (S + 1)/S times as large as these classical ones.", "With a U the couplings and magnons may still be too strong. Classical spins order too low, which can hide that in the temperature.", "The remaining notes are on the crystal's structure and ground state.", "In our tests on five chlorides and bromides, the gap in r²SCAN with a U was up to 1.5 eV too narrow.", "r²SCAN+U can choose the wrong magnetic order, or give one to a crystal that really has none."], "caution": "Some of these results are doubtful; see the notes after them.", "structure": {"cell": {"a": 8.776, "b": 3.859, "c": 14.117}, "sites": [["K", "4c", 0.06, 0.25, 0.1732], ["Fe", "4c", 0.3363, 0.25, 0.9483], ["Cl", "4c", 0.2262, 0.25, 0.7954], ["Cl", "4c", 0.3237, 0.25, 0.5071], ["Cl", "4c", 0.478, 0.25, 0.099]], "relaxed_in": "r²SCAN+U (U = 2.5 eV on Fe)", "starting_structure": "a measured one from the Crystallography Open Database"}, "values": {"neel_temperature_K": null, "mean_field_temperature_K": 22, "curie_weiss_temperature_K": 22, "model_keeps_the_order": true, "magnon_bandwidth_meV": 4.8, "mean_spins_with_what_they_induce_μB": {"Fe": 4.0}, "chief_couplings": [{"pair": "Fe–Fe", "distance_Å": 3.76, "neighbours": 2, "J_meV": 0.92}, {"pair": "Fe–Fe", "distance_Å": 3.86, "neighbours": 2, "J_meV": 1.93}]}, "measured": ["Measured: Curie-Weiss temperature 10 K."], "ground_state": {"method": "r²SCAN+U", "program": "dft", "energy_above_hull_meV_per_atom": 0, "magnetic_order": "antiferromagnetic", "kind_of_order_is_decided_in_this_method": false}, "notes_on_the_results": {"notes": ["They are fitted to E = −Σ J e·e over pairs of unit vectors, so a positive J favours parallel spins. There are 5 couplings, out to 7.5 Å, which take in those of longer bonds. Of the couplings, 3 are too small to tell from none, and taken as none. The fit has no separate term for one bond within that reach. The fit misses the energies by 0.20 meV per spin, where those energies span 5.2 meV per spin. So large a misfit could hide weak couplings that matter, so the results are rough.", "All of one atom's couplings add up to: Fe +5.71 meV.", "In the model this order is stable against every small turn, so no spiral, canting or other order lies lower.", "In a classical Monte Carlo (UppASD) it orders at 0.68 K, against 22 K in mean field. Its couplings of over a twentieth of the strongest join the spins only into chains. The Monte Carlo's figure then rests on what little holds the order together, and on the shape of the sample that was simulated, so it isn't given as a value. Whether and where the real crystal orders would also depend on quantum fluctuations and on the anisotropy, which is left out.", "The magnons are from linear spin-wave theory without anisotropy, and a softer mode lies below the long waves, so no speed is given for them.", "The remaining notes are on the crystal's structure and ground state.", "An atom of Fe has a shortest bond of 2.36 Å, against 2.49 in the starting structure.", "The magnetic order is undecided, since the lowest states are too close to rank with confidence."]}, "run_times": {"this_property": ["r²SCAN+U single point, 4 runs (20 atoms, 20 k-points, spin-polarised): 23 to 49 s each on 4 vCPUs (AMD EPYC), summing to 2.4 min.", "r²SCAN+U single point, 8 runs (40 atoms, spin-polarised): from 19 s (18 k-points) to 26 s (12 k-points) on 16 vCPUs (AMD EPYC), summing to 3.0 min.", "UppASD, classical Heisenberg Monte Carlo temperature scan with the model's ground state and spin waves (4 spins and 8 couplings per cell, supercells of some thousands of spins): 23 s on 16 vCPUs (Intel Xeon).", "Together these used 64 vCPU-minutes."]}}